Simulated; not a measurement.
{"formula": "C12H8CuN5S2", "space_group": "P-1", "property": "orbital make-up of the electronic states", "method": {"name": "r²SCAN+rVV10, with Löwdin's projections of the states", "program": "our DFT code", "known_error": "In our tests on 61 crystals, our DFT code and VASP agreed within 0.05 eV on a centre and 1 point on a share nine times in ten, but another choice of orbitals often changes a share by 10 to 60% of itself, and typically moves a centre by 0.1 eV, or by 0.3 for an early metal's d and 0.7 for a metal's p."}, "notes": ["Our DFT code projects the states on free atoms' orbitals, made orthogonal by Löwdin's method, and our own script averages over energy, so counts and shares are approximate.", "A shell's centre is the mean energy of the middle 80% of its filled states, over all its element's atoms, and its marks are the means around their 10% and 90% points. Its count includes its share of the bonds, so a formally empty shell has one too.", "What a shell has below the lowest energy that is counted, as in the 2s bands of N, O and F, is left out, so its count can be short.", "Energies are from the valence-band top, and states are counted down to −12 eV. A shell may have gaps between its marks, so its centre is a mean and needn't be a level. Weight in a distant band can pull a mark far out, and the centre too.", "The shares of the highest filled and the lowest empty state are means over any states that are degenerate with them. Those within 0.3 eV can differ, since a flatter band nearby can outweigh that state.", "The rest of the states lies in shells that aren't named, such as most elements' outer s, or in no orbital, as between the atoms. Most metals' empty p shells aren't projected on, so their neighbours' counts and shares take in part of that weight.", "The remaining notes are on the crystal's structure and ground state.", "r²SCAN+rVV10 puts Cu's and Ag's filled d levels too high, so such a compound's gap is typically 0.6 to 1.1 eV too narrow, and can close."], "values": {"filled_shells": {"Cu 3d": {"electrons_per_atom": 9.7, "centre_eV": -0.94, "lower_mark_eV": -3.8, "upper_mark_eV": -0.2}, "C 2p": {"electrons_per_atom": 2.5, "centre_eV": -5.73, "lower_mark_eV": -9.2, "upper_mark_eV": -2.4}, "N 2p": {"electrons_per_atom": 3.4, "centre_eV": -4.79, "lower_mark_eV": -7.8, "upper_mark_eV": -1.8}, "H 1s": {"electrons_per_atom": 0.6, "centre_eV": -6.76, "lower_mark_eV": -9.6, "upper_mark_eV": -4.3}, "S 3p": {"electrons_per_atom": 3.8, "centre_eV": -4.41, "lower_mark_eV": -8.0, "upper_mark_eV": -1.4}}, "shares_within_0.3_eV_of_the_valence_band_top_percent": {"Cu 3d": 67, "N 2p": 12, "C 2p": 7, "S 3p": 7, "the rest": 6}, "shares_within_0.3_eV_of_the_conduction_band_bottom_percent": {"C 2p": 47, "S 3p": 22, "N 2p": 17, "Cu 3d": 2, "the rest": 11}, "shares_of_the_highest_filled_state_percent": {"Cu 3d": 62, "N 2p": 14, "S 3p": 13, "C 2p": 6, "the rest": 5}, "shares_of_the_lowest_empty_state_percent": {"C 2p": 41, "S 3p": 26, "N 2p": 18, "Cu 3d": 2, "H 1s": 1, "the rest": 12}}, "structure": {"cell": {"a": 7.616, "b": 9.523, "c": 9.529, "alpha": 84.75, "beta": 85.14, "gamma": 68.6}, "sites": [["Cu", "2i", 0.047, 0.1754, 0.344], ["C", "2i", 0.1232, 0.8163, 0.0423], ["C", "2i", 0.1856, 0.5087, 0.6108], ["C", "2i", 0.179, 0.7094, 0.9411], ["C", "2i", 0.1955, 0.6735, 0.421], ["C", "2i", 0.2213, -0.01, 0.6883], ["C", "2i", 0.2605, 0.8626, 0.0878], ["C", "2i", 0.3081, 0.3854, 0.5406], ["C", "2i", 0.3222, 0.5581, 0.3453], ["C", "2i", 0.3778, 0.4112, 0.4059], ["C", "2i", 0.4464, 0.7968, 0.0355], ["C", "2i", 0.4739, 0.0257, 0.3254], ["C", "2i", 0.4864, 0.6865, 0.9395], ["N", "2i", 0.0924, 0.9556, 0.6717], ["N", "2i", 0.1261, 0.65, 0.5524], ["N", "2i", 0.3118, 0.0749, 0.3558], ["N", "2i", 0.3547, 0.6449, 0.8902], ["N", "2i", 0.3504, 0.0407, 0.7143], ["H", "2i", -0.0225, 0.8625, 0.0826], ["H", "2i", 0.1463, 0.7901, 0.3787], ["H", "2i", 0.2224, 0.9472, 0.1651], ["H", "2i", 0.3491, 0.2729, 0.5924], ["H", "2i", 0.3788, 0.5823, 0.2418], ["H", "2i", 0.3694, 0.3707, 0.101], ["H", "2i", 0.4786, 0.3188, 0.3499], ["H", "2i", 0.4417, 0.1717, 0.9301], ["S", "2i", 0.0089, 0.3271, 0.1312], ["S", "2i", 0.1121, 0.4675, 0.7869]], "relaxed_in": "r²SCAN+rVV10", "starting_structure": "a measured one from the Crystallography Open Database"}, "ground_state": {"method": "r²SCAN+rVV10", "program": "our DFT code", "energy_above_hull_meV_per_atom": 280, "magnetic_order": "none"}, "notes_on_the_results": {"notes": ["The remaining notes are on the crystal's structure and ground state.", "Its volume ends 8% smaller and its cell's c ends 7% shorter than in the measured structure from which it began. The calculation leaves out thermal and zero-point expansion."]}, "run_times": {"this_property": ["Our DFT code, r²SCAN+rVV10 single point with density of states (56 atoms, 36 k-points, 336-point k-mesh for the density of states): 3.1 min on 16 vCPUs (AMD EPYC)."]}}